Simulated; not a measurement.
{"material": "amorphous SiO₂/largely crystalline HfO₂ with an oxide layer of 50% Cs and 50% Nb", "family": "dipole layers between amorphous silica and largely crystalline hafnia", "design": {"dopant": "Cs", "codopant": "Nb", "share": 50}, "added_cations_1e14_per_cm2": {"Cs": 3.63, "Nb": 3.63}, "method": "Learned potentials made this structure. NEP89 quenched the two films, and PET-MAD relaxed them, and then, with every mass set to 25 u, melted the middle of the stack at 5000 K, held it at 3200 K for 4.5 ps, cooled it to 1400 K in 9 ps and then to 100 K, and relaxed it. r²SCAN at 500 eV (PAW, Γ point, dipole correction) then relaxed it for up to 12 steps, towards 0.12 eV/Å. Atoms tagged 0 stayed where the potentials put them, and those tagged 2 moved as one body. The undoped stacks' and crystalline oxides' values were calculated beforehand in the DFT code, with the same PAW files. A threshold shift is the vacuum step of a blank, which is the same stack with a layer of HfO₂, less this stack's.", "check_against_measurements": "This method missed its check: for six elements, differences between mean shifts were 0.32 V off, where 0.25 was allowed and predicting no change gives 0.44. That supports a large change's direction, and not its size. The other quantities are unchecked. No measured shift was compared for Cs. No measured shift was compared for Nb.", "limits": "There is no silicon channel, gate metal or fixed charge, and the layer was put at the interface by hand. The potentials have no explicit long-range electrostatics. PET-MAD's energies favour large dipoles more than r²SCAN's do, so it probably exaggerates differences between layers. The slab's free faces can set its gap. The melt's height is fixed by an assumed volume for each oxide, which the added thickness mostly repeats.", "note": "This is one small glass. Its step scatters from glass to glass by 0.6 to 1.2 V, depending on the layer, so only the mean of many is a prediction. A state's shares are as the DFT code divides it among the atoms, and another division would give other shares.", "zero_of_the_shifts": "The blank only adds HfO₂ to HfO₂, which should shift nothing, yet its vacuum step lies 0.26 ± 0.05 V from that of the stack with no layer, for an unknown cause. So the zero of these shifts is unsure by about that much, and those from the blank were mostly more negative than the measured ones.", "threshold_shift_of_all_cells_V": {"mean": -1.12, "standard_error": 0.103, "cells": 126, "mean_from_the_stack_with_no_layer": -0.86}, "r2SCAN": {"vacuum_step_hafnia_less_silica_eV": 0.245, "slab_gap_eV": 2.618, "highest_filled_state_shares": {"O": 0.9, "Si": 0.0, "Hf": 0.06, "Cs": 0.04, "Nb": 0.0}, "lowest_empty_state_shares": {"O": 0.33, "Si": 0.0, "Hf": 0.03, "Cs": 0.0, "Nb": 0.64}, "threshold_shift_V": -1.628, "largest_force_left_eV_per_angstrom": 0.071, "dopants": {"Cs": {"effective_coordination_number": 5.37, "oxygen_bond_angstrom": 3.051, "share_of_its_oxygens_on_Si": 0.32, "share_of_its_oxygens_on_Hf": 0.58}, "Nb": {"effective_coordination_number": 4.67, "oxygen_bond_angstrom": 1.912, "share_of_its_oxygens_on_Si": 0.11, "share_of_its_oxygens_on_Hf": 0.72}}, "Si_O_Si_bridges": 46, "oxygens_on_one_Si": 4, "O_O_bonds": 0}, "structure_from_the_learned_potentials": {"cell_angstrom": [10.5, 10.5, 30.0], "elements": "O O O O O O O O Si O Si O O O Si O Si O O Si O Si O O Si Si Si O O O Si O O O Si O Si O O O Si O O O O O O O O Si Si Si Si O Si O O O O Si O O Si O Si O Si O O O Si Si Hf O O Hf Hf O O O O Hf O O O O O Hf O Hf O O O O Hf O O Hf O Hf O Hf O O O O O O Hf O O O O Hf Hf Hf O Hf O O Hf O O O Hf O Hf O O O Hf Hf O O Hf O Hf O O O Hf O Hf O Cs Cs O O Cs O Nb O Cs Nb Nb O O O O O O Nb O O", "tags": "00101010110110110010100000011110010101010110100010100010111100111010101121212222121221211112112121121212221122221211212211212212212211211112121111111111111111111111", "positions_angstrom": [[5.346, 7.885, 5.462], [6.791, 5.822, 5.862], [7.605, 9.526, 10.145], [0.037, 2.566, 6.678], [7.546, 7.876, 12.276], [3.437, 4.273, 8.097], [9.074, 5.525, 12.464], [1.665, 0.792, 5.71], [3.878, 9.208, 11.121], [7.407, 1.483, 10.501], [1.586, 2.216, 6.472], [7.466, 4.83, 10.182], [0.562, 9.293, 11.012], [2.336, 8.826, 7.208], [8.023, 0.419, 9.433], [1.787, 3.527, 9.916], [7.77, 0.373, 6.31], [4.191, 5.452, 5.838], [8.751, 3.087, 11.889], [1.474, 7.513, 7.684], [5.239, 1.735, 12.196], [8.383, 5.905, 6.132], [7.542, 0.557, 7.906], [5.347, 9.317, 7.658], [9.937, 8.491, 5.922], [5.214, 8.133, 8.773], [2.143, 9.734, 5.847], [0.768, 4.138, 12.293], [5.367, 9.148, 11.777], [3.966, 8.729, 9.586], [10.374, 0.252, 10.943], [5.153, 6.782, 7.857], [8.458, 3.424, 7.997], [2.878, 2.685, 12.13], [2.932, 2.97, 8.912], [3.319, 0.204, 11.238], [5.375, 6.476, 6.26], [5.176, 0.751, 14.715], [8.534, 5.994, 7.757], [2.791, 8.162, 11.701], [9.028, 3.075, 6.499], [7.341, 1.486, 13.395], [9.784, 4.756, 9.929], [8.937, 9.77, 6.011], [0.749, 6.758, 11.913], [9.098, 7.178, 5.385], [3.725, 9.862, 5.406], [1.899, 6.135, 6.905], [9.657, 0.457, 9.493], [8.52, 4.809, 8.867], [6.737, 8.557, 11.08], [2.922, 4.879, 6.666], [5.168, 9.394, 6.03], [10.449, 7.977, 7.376], [5.776, 1.934, 13.752], [0.84, 8.941, 5.143], [6.213, 7.548, 9.922], [0.799, 1.536, 11.246], [9.223, 0.409, 12.092], [1.454, 3.002, 11.408], [6.382, 10.398, 5.596], [2.355, 1.893, 7.858], [1.366, 7.868, 10.917], [4.093, 2.299, 9.832], [8.107, 1.61, 11.99], [8.192, 1.866, 5.802], [3.918, 1.703, 11.345], [2.261, 3.598, 5.874], [1.523, 7.385, 9.352], [8.988, 4.465, 5.647], [0.187, 5.562, 12.871], [8.752, 4.541, 11.215], [3.977, 2.494, 24.432], [1.538, 2.584, 19.189], [2.688, 4.248, 24.802], [5.78, 7.846, 19.376], [1.311, 4.246, 23.332], [0.189, 9.497, 23.036], [7.969, 5.99, 22.842], [7.964, 9.491, 22.841], [5.417, 4.602, 17.41], [3.974, 9.494, 24.433], [6.811, 4.324, 21.137], [5.442, 5.995, 23.034], [5.128, 7.744, 24.853], [4.048, 0.794, 20.934], [2.715, 9.495, 22.85], [5.476, 4.209, 19.558], [1.607, 5.866, 19.229], [10.203, 5.919, 16.338], [3.819, 8.959, 15.675], [7.933, 7.743, 24.794], [6.896, 9.61, 19.272], [6.789, 2.491, 19.259], [1.311, 7.747, 23.334], [9.422, 7.707, 20.893], [2.683, 0.745, 24.804], [2.742, 9.659, 20.752], [1.824, 7.747, 21.107], [3.979, 5.994, 24.43], [6.814, 0.78, 21.22], [6.562, 4.246, 23.327], [1.538, 0.791, 21.182], [10.374, 7.747, 24.857], [5.13, 4.245, 24.855], [2.685, 7.748, 24.806], [4.493, 6.253, 19.687], [9.635, 5.925, 19.104], [9.222, 9.494, 24.425], [2.719, 5.998, 22.849], [0.192, 2.497, 23.036], [5.438, 9.497, 23.037], [4.04, 4.181, 21.006], [9.224, 2.496, 24.426], [5.536, 0.776, 19.554], [0.254, 0.72, 19.029], [5.125, 0.746, 24.857], [2.879, 2.486, 20.697], [7.932, 0.747, 24.79], [10.372, 0.746, 24.854], [0.342, 7.758, 19.266], [6.968, 5.976, 18.984], [7.935, 4.248, 24.803], [9.381, 4.254, 20.916], [6.555, 0.746, 23.325], [7.966, 2.504, 22.842], [8.327, 9.526, 20.676], [0.194, 5.998, 23.041], [10.376, 4.244, 24.856], [0.223, 0.873, 17.182], [1.309, 0.746, 23.332], [9.224, 5.994, 24.428], [6.827, 7.666, 21.128], [0.375, 7.466, 17.256], [6.558, 7.746, 23.324], [4.367, 9.141, 19.727], [2.825, 5.86, 20.747], [1.591, 9.54, 19.14], [9.325, 0.785, 20.744], [2.717, 2.492, 22.85], [8.294, 5.991, 20.676], [5.439, 2.497, 23.036], [8.227, 2.492, 20.692], [1.502, 4.219, 21.161], [4.881, 5.237, 12.265], [8.266, 2.202, 16.445], [5.564, 3.369, 14.304], [5.22, 0.301, 17.536], [0.944, 9.516, 15.208], [8.276, 5.343, 16.596], [5.303, 9.805, 15.984], [4.315, 2.535, 19.16], [2.992, 2.809, 16.447], [7.558, 7.687, 14.224], [6.556, 5.938, 16.951], [0.478, 5.616, 14.436], [9.54, 2.666, 19.058], [5.948, 7.748, 17.29], [6.984, 9.223, 15.04], [6.414, 6.416, 14.941], [9.602, 9.402, 19.064], [0.247, 4.186, 19.331], [9.158, 7.422, 14.935], [0.384, 4.375, 17.373]]}, "structure_after_r2SCAN": {"cell_angstrom": [10.5, 10.5, 30.0], "elements": "O O O O O O O O Si O Si O O O Si O Si O O Si O Si O O Si Si Si O O O Si O O O Si O Si O O O Si O O O O O O O O Si Si Si Si O Si O O O O Si O O Si O Si O Si O O O Si Si Hf O O Hf Hf O O O O Hf O O O O O Hf O Hf O O O O Hf O O Hf O Hf O Hf O O O O O O Hf O O O O Hf Hf Hf O Hf O O Hf O O O Hf O Hf O O O Hf Hf O O Hf O Hf O O O Hf O Hf O Cs Cs O O Cs O Nb O Cs Nb Nb O O O O O O Nb O O", "tags": "00101010110110110010100000011110010101010110100010100010111100111010101121212222121221211112112121121212221122221211212211212212212211211112121111111111111111111111", "positions_angstrom": [[5.346, 7.885, 5.462], [6.791, 5.822, 5.862], [7.607, 9.571, 10.044], [0.037, 2.566, 6.678], [7.849, 7.917, 12.052], [3.437, 4.273, 8.097], [9.161, 5.552, 12.44], [1.665, 0.792, 5.71], [4.006, 9.231, 11.188], [7.502, 1.542, 10.446], [1.586, 2.216, 6.472], [7.5, 4.83, 10.19], [0.654, 9.325, 10.936], [2.336, 8.826, 7.208], [8.088, 0.455, 9.401], [1.804, 3.544, 9.913], [7.77, 0.373, 6.31], [4.191, 5.452, 5.838], [8.878, 3.11, 11.852], [1.474, 7.513, 7.684], [5.397, 2.09, 12.08], [8.383, 5.905, 6.132], [7.542, 0.557, 7.906], [5.347, 9.317, 7.658], [9.937, 8.491, 5.922], [5.214, 8.133, 8.773], [2.143, 9.734, 5.847], [0.834, 4.157, 12.291], [5.505, 9.04, 11.8], [4.035, 8.798, 9.631], [10.452, 0.272, 10.881], [5.153, 6.782, 7.857], [8.458, 3.424, 7.997], [2.935, 2.711, 12.132], [2.932, 2.97, 8.912], [3.558, 0.251, 11.397], [5.375, 6.476, 6.26], [5.142, 0.81, 14.409], [8.534, 5.994, 7.757], [2.857, 8.216, 11.71], [9.028, 3.075, 6.499], [7.43, 1.52, 13.318], [9.818, 4.783, 9.885], [8.937, 9.77, 6.011], [0.82, 6.764, 11.806], [9.098, 7.178, 5.385], [3.725, 9.862, 5.406], [1.899, 6.135, 6.905], [9.724, 0.47, 9.432], [8.52, 4.809, 8.867], [6.85, 8.536, 10.989], [2.922, 4.879, 6.666], [5.168, 9.394, 6.03], [10.449, 7.977, 7.376], [5.895, 2.043, 13.667], [0.84, 8.941, 5.143], [6.273, 7.545, 9.852], [0.896, 1.53, 11.216], [9.292, 0.424, 12.015], [1.511, 3.015, 11.41], [6.382, 10.398, 5.596], [2.355, 1.893, 7.858], [1.457, 7.903, 10.883], [4.092, 2.271, 9.79], [8.198, 1.65, 11.932], [8.192, 1.866, 5.802], [4.038, 1.798, 11.349], [2.261, 3.598, 5.874], [1.61, 7.398, 9.326], [8.988, 4.465, 5.647], [0.274, 5.612, 12.824], [8.812, 4.575, 11.198], [4.383, 2.878, 24.01], [1.907, 2.952, 18.797], [3.094, 4.631, 24.38], [6.139, 8.219, 18.978], [1.718, 4.63, 22.91], [0.595, 9.88, 22.614], [8.375, 6.373, 22.42], [8.37, 9.875, 22.419], [5.634, 4.929, 17.045], [4.38, 9.878, 24.011], [7.217, 4.694, 20.705], [5.848, 6.379, 22.613], [5.534, 8.128, 24.432], [4.434, 1.155, 20.522], [3.121, 9.878, 22.428], [5.821, 4.568, 19.173], [1.897, 6.255, 18.882], [10.414, 6.261, 16.273], [3.98, 9.012, 15.438], [8.339, 8.127, 24.372], [7.261, 9.976, 18.836], [7.148, 2.847, 18.836], [1.717, 8.131, 22.912], [9.814, 8.054, 20.442], [3.089, 1.128, 24.382], [3.111, 10.036, 20.353], [2.205, 8.133, 20.692], [4.385, 6.378, 24.008], [7.199, 1.149, 20.787], [6.969, 4.63, 22.905], [1.919, 1.183, 20.759], [10.78, 8.131, 24.436], [5.536, 4.629, 24.433], [3.091, 8.131, 24.384], [4.842, 6.618, 19.272], [9.915, 6.304, 18.507], [9.628, 9.878, 24.003], [3.125, 6.382, 22.427], [0.598, 2.881, 22.614], [5.844, 9.881, 22.615], [4.416, 4.556, 20.608], [9.63, 2.88, 24.004], [5.898, 1.147, 19.135], [0.61, 1.1, 18.639], [5.531, 1.13, 24.435], [3.268, 2.848, 20.298], [8.338, 1.131, 24.368], [10.778, 1.129, 24.432], [0.746, 8.182, 18.86], [7.284, 6.334, 18.572], [8.341, 4.632, 24.381], [9.793, 4.682, 20.468], [6.961, 1.13, 22.903], [8.372, 2.887, 22.42], [8.688, 9.903, 20.255], [0.601, 6.381, 22.619], [10.783, 4.628, 24.434], [0.61, 1.253, 16.789], [1.715, 1.13, 22.91], [9.63, 6.377, 24.006], [7.229, 8.041, 20.697], [0.796, 7.87, 16.887], [6.964, 8.13, 22.902], [4.729, 9.446, 19.409], [3.198, 6.25, 20.343], [1.97, 9.927, 18.727], [9.689, 1.158, 20.344], [3.123, 2.876, 22.428], [8.668, 6.375, 20.22], [5.846, 2.881, 22.615], [8.593, 2.871, 20.272], [1.9, 4.579, 20.739], [4.484, 5.479, 12.933], [8.599, 2.512, 16.058], [5.792, 3.434, 14.355], [5.388, 0.509, 17.206], [1.236, 9.841, 14.856], [8.482, 5.534, 16.252], [5.446, 9.893, 15.732], [4.674, 2.891, 18.756], [3.18, 2.967, 16.105], [7.815, 7.945, 13.992], [6.813, 6.216, 16.604], [0.637, 5.776, 14.347], [9.905, 3.023, 18.672], [6.243, 8.105, 16.891], [7.13, 9.492, 14.663], [6.623, 6.673, 14.628], [9.964, 9.795, 18.656], [0.664, 4.53, 18.959], [9.381, 7.718, 14.799], [0.814, 4.682, 17.03]]}, "run_times": ["melt and quench of 2 cells with the learned potential PET-MAD, 64 runs (164 atoms): 2,175 to 7,073 s each on 4 vCPUs (AMD EPYC, Intel Xeon).", "r²SCAN relaxation, 127 runs (164 atoms): 113 to 1,420 s each on 16 vCPUs (AMD EPYC, Intel Xeon).", "HSE06 single point, 4 runs (164 atoms): 481 to 994 s each on 16 vCPUs (AMD EPYC, Intel Xeon)."]}